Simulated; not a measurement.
{"formula": "CaTa4O11", "space_group": "P6_322", "property": "core-level shift in X-ray photoemission", "of": {"line": "Ca 2p", "reference": "calcium, in space group 225"}, "method": {"name": "r²SCAN without spin–orbit coupling, with a core electron taken out of one atom in a supercell of 96 atoms, and the valence electrons relaxed (ΔSCF). Our own script subtracts the reference crystal's result", "program": "VASP 6.6.1, with our DFT code and pydefect 0.10.1 for a charged supercell's images", "known_error": "In our tests on 16 lines of oxides with a gap, 11 shifts were 0.4 to 1.5 eV above the measured ones, by 1.1 on average, and the others, which were Ti's and those of the narrow-gap Bi₂O₂Se, were up to 0.8 below them."}, "notes": ["The hole leaves the supercell charged. The screening part includes a correction of +0.40 eV for its periodic images, with the electrons' permittivity of 4.7 to 4.9 that our DFT code gives in r²SCAN.", "Counted from the valence band's top, as the known error's measurements of such crystals are too, a shift tells as much of that top as of the atom's charge. Counted from the Fermi level, as most spectra are, the line would lie higher by up to that top's real distance from the conduction band. The top is r²SCAN's, whose error differs between kinds of state, so a small shift between two crystals with unlike tops may be the functional's.", "A positive shift is a higher binding energy than the reference's. The initial-state part is from the level's depth in the ground state, and the screening part is positive where the hole is screened less well than in the reference. Satellites, vibrations and surfaces are left out.", "The level's depth is from the crystal's own cell, and the screening part from two runs of the supercell with the same settings, with the hole and without. There the hole's atom is a species of its own, and the others may have softer PAW files.", "The reference was calculated at its measured structure.", "The remaining notes are on the crystal's structure and ground state.", "In a wide-gap oxide of Ti, V, Nb, Ta, Mo or W, the gap in r²SCAN is typically 0 to 15% below the measured edge of absorption, by our tests.", "With spin–orbit coupling a gap in r²SCAN is usually too narrow, so it needn't be nearer the real one than the gap without."], "structure": {"cell": {"a": 6.222, "c": 12.287}, "sites": [["Ca", "2c", "1/3", "2/3", 0.25], ["Ta", "2d", "1/3", "2/3", 0.75], ["Ta", "6g", 0.6414, 0, 0], ["O", "4f", "1/3", "2/3", 0.034], ["O", "6g", 0.2457, 0, 0], ["O", "12i", 0.0545, 0.4343, 0.6557]], "relaxed_in": "r²SCAN", "starting_structure": "a measured one from the Crystallography Open Database"}, "values": {"binding_energy_from_the_valence_band_top_eV": 344.37, "binding_energy_shift_eV": -1.83, "initial_state_part_eV": -4.44, "screening_part_eV": 2.61, "counted_from": "the valence band's top", "reference_counted_from": "the Fermi level"}, "ground_state": {"method": "r²SCAN", "program": "our DFT code", "energy_above_hull_meV_per_atom": 0, "magnetic_order": "none"}, "run_times": {"this_property": ["Our DFT code, r²SCAN DFPT permittivity and Born charges with their ground state (32 atoms, 32 k-points, further k-points of its own for the field's response): 32 s on 16 vCPUs (AMD EPYC).", "pydefect, image-charge correction: 3 s on 4 vCPUs (AMD EPYC).", "Its runs, timed or not, include those on its reference."]}}